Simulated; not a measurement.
{"formula": "C12H8Cl2N2O5", "space_group": "Cc", "property": "Bader charges", "method": {"name": "r²SCAN+rVV10, with Bader's analysis of the density", "program": "our DFT code", "known_error": "In our tests on over 100 crystals, our DFT code's and VASP's mean charges of an element differed by 0.01 e in the median, and by about 0.3 e at most, in perchlorates, where our DFT code's match a calculation with all the electrons."}, "notes": ["Sites are numbered by element in the order of the structure's list, and are given only where an element's atoms differ by 0.05 e or more.", "A Bader charge is not an oxidation state: in a salt it's usually smaller, and in an alloy it also counts how the atoms share the space.", "Our own script averages the atoms' charges, and gives any maximum of the density on a bond between two like atoms of a non-metal or metalloid to those atoms."], "caution": "The crystal's structure or ground state is in some doubt; see the notes after the results.", "structure": {"cell": {"a": 12.811, "b": 13.451, "c": 6.915, "beta": 90.69}, "sites": [["C", "4a", 0, 0.0895, 0], ["C", "4a", 0.0328, 0.2112, 0.5833], ["C", "4a", 0.0458, 0.4097, 0.68], ["C", "4a", 0.0714, 0.2765, 0.1603], ["C", "4a", 0.1057, 0.0997, 0.0684], ["C", "4a", 0.1242, 0.2473, 0.6626], ["C", "4a", 0.131, 0.3475, 0.7133], ["C", "4a", 0.1396, 0.1853, 0.1529], ["C", "4a", 0.2305, 0.3812, 0.8104], ["C", "4a", 0.4269, 0.3187, 0.5068], ["C", "4a", 0.4555, 0.1304, 0.101], ["C", "4a", 0.4682, 0.2318, 0.5901], ["H", "4a", 0.0205, 0.1345, 0.5394], ["H", "4a", 0.047, 0.4881, 0.7159], ["H", "4a", 0.1904, 0.199, 0.687], ["H", "4a", 0.2021, 0.4703, 0.2573], ["H", "4a", 0.2472, 0.257, 0.2921], ["H", "4a", 0.3193, 0.4974, 0.3737], ["H", "4a", 0.3852, 0.088, 0.0742], ["H", "4a", 0.3839, 0.2576, 0.9968], ["O", "4a", 0.1126, 0.3528, 0.229], ["O", "4a", 0.2334, 0.192, 0.2288], ["O", "4a", 0.288, 0.3167, 0.8825], ["O", "4a", 0.3385, 0.3301, 0.4345], ["O", "4a", 0.4645, 0.4885, 0.4348], ["N", "4a", 0.2502, 0.4779, 0.8158], ["N", "4a", 0.4514, 0.2271, 0.0568], ["Cl", "4a", 0.1878, -0.0007, 0.0463], ["Cl", "4a", 0.3902, 0.127, 0.6034]], "relaxed_in": "r²SCAN+rVV10", "starting_structure": "a measured one from the Crystallography Open Database"}, "values": {"mean_charges_e": {"C": 0.53, "H": 0.36, "O": -1.21, "N": -1.35, "Cl": -0.24}, "charges_of_unlike_sites_e": {"C1": 1.01, "C2": 0.45, "C3": 0.02, "C4": 0.96, "C5": 0.1, "C6": 0.03, "C7": -0.01, "C8": 0.68, "C9": 1.61, "C10": 0.96, "C11": 0.52, "C12": 0.03, "H1": 0.18, "H2": 0.14, "H3": 0.14, "H4": 0.49, "H5": 0.66, "H6": 0.52, "H7": 0.15, "H8": 0.57, "O1": -1.21, "O2": -1.2, "O3": -1.26, "O4": -1.2, "O5": -1.17}, "mean_basin_volumes_Å3": {"C": 8.4, "H": 3.7, "O": 16.3, "N": 14.7, "Cl": 27.3}}, "ground_state": {"method": "r²SCAN+rVV10", "program": "our DFT code", "energy_above_hull_meV_per_atom": 289, "magnetic_order": "none"}, "notes_on_the_results": {"notes": ["The remaining notes are on the crystal's structure and ground state.", "In our tests on crystals of molecules, so narrow a gap in r²SCAN+rVV10 was typically 25 to 40% narrower than HSE06's, which may itself be too narrow."]}, "run_times": {"this_property": ["Our DFT code, r²SCAN+rVV10 single point with Bader charges (58 atoms, 64 k-points): 70 s on 16 vCPUs (Intel Xeon)."]}}